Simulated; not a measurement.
{"material": "amorphous SiO₂/largely crystalline HfO₂ with an oxide layer of 50% Tb and 50% Ti", "family": "dipole layers between amorphous silica and largely crystalline hafnia", "design": {"dopant": "Tb", "codopant": "Ti", "share": 50}, "added_cations_1e14_per_cm2": {"Tb": 3.63, "Ti": 3.63}, "method": "Learned potentials made this structure. NEP89 quenched the two films, and PET-MAD relaxed them, and then, with every mass set to 25 u, melted the middle of the stack at 5000 K, held it at 3200 K for 4.5 ps, cooled it to 1400 K in 9 ps and then to 100 K, and relaxed it. r²SCAN in our DFT code at 500 eV (PAW, Γ point, dipole correction) then relaxed it for up to 12 steps, towards 0.12 eV/Å. Atoms tagged 0 stayed where the potentials put them, and those tagged 2 moved as one body. The undoped stacks' and crystalline oxides' values were calculated beforehand in our DFT code, with the same PAW files. A threshold shift is the vacuum step of a blank, which is the same stack with a layer of HfO₂, less this stack's. The learned potential is poor for open 4f shells, so it melted Y in place of Tb, and only the DFT relaxation tells the two apart. There Tb is trivalent, with its 4f electrons held in the core, so their levels are left out of the gap.", "check_against_measurements": "This method missed its check: for six elements, differences between mean shifts were 0.32 V off, where 0.25 was allowed and predicting no change gives 0.44. That supports a large change's direction, and not its size. The other quantities are unchecked. No measured shift was compared for Tb. Measured with Ti alone, in other stacks: about +0.25 V for 1 nm of its oxide (Maeng et al., Applied Physics Letters 96, 082905, 2010).", "limits": "There is no silicon channel, gate metal or fixed charge, and the layer was put at the interface by hand. The potentials have no explicit long-range electrostatics. PET-MAD's energies favour large dipoles more than r²SCAN's do, so it probably exaggerates differences between layers. The slab's free faces can set its gap. The melt's height is fixed by an assumed volume for each oxide, which the added thickness mostly repeats.", "note": "This is one small glass. Its step scatters from glass to glass by 0.6 to 1.2 V, depending on the layer, so only the mean of many is a prediction. A state's shares are as our DFT code divides it among the atoms, and another division would give other shares.", "caution": "Some of these results are doubtful; see the notes after them.", "zero_of_the_shifts": "The blank only adds HfO₂ to HfO₂, which should shift nothing, yet its vacuum step lies 0.26 ± 0.05 V from that of the stack with no layer, for an unknown cause. So the zero of these shifts is unsure by about that much, and those from the blank were mostly more negative than the measured ones. This layer's mean shift is negative from the blank and positive from the stack with no layer, so the calculation doesn't show which way it moves a threshold.", "threshold_shift_of_all_cells_V": {"mean": -0.234, "standard_error": 0.068, "cells": 128, "mean_from_the_stack_with_no_layer": 0.031}, "r2SCAN": {"vacuum_step_hafnia_less_silica_eV": -0.821, "slab_gap_eV": 3.233, "highest_filled_state_shares": {"O": 0.95, "Si": 0.0, "Hf": 0.05, "Ti": 0.0, "Tb": 0.0}, "lowest_empty_state_shares": {"O": 0.2, "Si": 0.0, "Hf": 0.05, "Ti": 0.74, "Tb": 0.01}, "threshold_shift_V": -0.819, "largest_force_left_eV_per_angstrom": 0.069, "dopants": {"Tb": {"effective_coordination_number": 5.44, "oxygen_bond_angstrom": 2.282, "share_of_its_oxygens_on_Si": 0.33, "share_of_its_oxygens_on_Hf": 0.62}, "Ti": {"effective_coordination_number": 4.19, "oxygen_bond_angstrom": 1.86, "share_of_its_oxygens_on_Si": 0.31, "share_of_its_oxygens_on_Hf": 0.62}}, "Si_O_Si_bridges": 42, "oxygens_on_one_Si": 12, "O_O_bonds": 0}, "HSE06_on_that_structure": {"vacuum_step_hafnia_less_silica_eV": -0.879, "slab_gap_eV": 4.488}, "structure_from_the_learned_potentials": {"cell_angstrom": [10.5, 10.5, 29.0], "elements": "O O Si O Si O Si O O O O Si O Si O O Si O O O O O O Si O O O O Si O O O Si Si Si O O Si O O Si O Si O O Si Si O O Si O Si Si O Si Si O O O O O O O O O O O Si O O Si Si O O Hf Hf O O O Hf Hf O O O O Hf Hf O Hf O Hf Hf O O O O O O O Hf Hf O O O O O O O O O Hf Hf O O O Hf Hf O O Hf O Hf O O O O Hf O Hf Hf O Hf Hf O O O O O Hf O Hf O O O O Ti O Tb O Tb O O O O O O O O Ti Tb O Ti Tb O Ti O", "tags": "0000110011101101010100000011000010000101101100111010111101000110010010101112212211121221222121112122111121111221121212222122211122211222121212211111111111111111111111", "positions_angstrom": [[2.664, 7.051, 7.526], [5.564, 3.476, 7.997], [6.219, 0.589, 7.027], [2.446, 10.055, 8.937], [5.232, 4.226, 11.818], [5.957, 0.319, 10.469], [6.163, 3.412, 6.496], [1.375, 8.033, 5.493], [6.176, 10.444, 13.122], [6.733, 6.726, 10.116], [0.027, 7.406, 12.137], [8.824, 4.387, 7.314], [5.368, 8.504, 11.618], [7.948, 3.018, 11.899], [7.292, 1.156, 8.139], [0.748, 5.337, 10.704], [5.41, 6.345, 6.003], [4.107, 7.153, 9.829], [6.736, 7.254, 5.694], [8.975, 9.615, 12.633], [0.376, 8.959, 7.744], [8.032, 5.595, 7.994], [9.531, 3.603, 8.555], [0.558, 3.048, 8.577], [3.46, 4.846, 8.575], [6.916, 9.828, 6.292], [4.739, 3.583, 10.414], [6.856, 4.162, 12.297], [0.179, 8.973, 6.146], [4.008, 6.889, 5.309], [3.392, 2.081, 8.597], [5.607, 4.732, 5.679], [0.542, 3.897, 11.344], [7.649, 8.38, 6.484], [3.836, 6.4, 8.453], [9.908, 4.815, 6.174], [5.872, 1.86, 6.03], [9.777, 10.399, 11.434], [5.21, 6.528, 7.602], [1.379, 7.62, 9.777], [3.232, 5.538, 16.617], [7.77, 8.082, 8.095], [5.345, 7.091, 10.875], [9.328, 6.915, 9.858], [9.162, 8.438, 5.847], [3.307, 0.58, 7.975], [7.95, 6.812, 9.057], [0.311, 0.904, 12.255], [7.386, 2.532, 10.473], [0.934, 4.253, 6.068], [1.317, 3.702, 12.742], [4.21, 3.451, 8.861], [7.276, 1.045, 9.811], [1.88, 6.362, 16.244], [1.146, 9.104, 9.16], [5.269, 10.122, 11.827], [0.987, 2.714, 5.447], [8.642, 0.404, 10.39], [1.383, 4.032, 7.598], [1.86, 5.415, 5.435], [4.829, 0.07, 7.723], [0.99, 2.9, 10.128], [0.303, 9.724, 10.39], [2.594, 0.757, 6.52], [7.766, 3.491, 6.515], [4.541, 3.472, 13.022], [0.278, 0.039, 5.639], [2.464, 6.873, 5.906], [9.656, 0.877, 15.182], [0.528, 1.597, 7.828], [0.235, 6.864, 10.655], [1.073, 1.298, 6.298], [4.731, 1.748, 18.011], [6.417, 4.063, 16.612], [9.29, 5.277, 19.397], [2.454, 8.765, 23.27], [0.983, 8.768, 21.877], [2.03, 1.389, 14.277], [8.954, 8.776, 21.67], [2.456, 1.763, 23.27], [6.0, 0.125, 17.83], [10.101, 0.174, 20.002], [8.964, 6.532, 17.359], [1.308, 0.016, 23.691], [3.971, 4.974, 15.341], [2.455, 5.261, 23.268], [10.372, 3.514, 22.155], [2.383, 3.062, 19.724], [7.708, 5.267, 23.254], [3.753, 7.014, 23.64], [5.118, 7.016, 22.164], [3.278, 1.304, 19.41], [3.752, 0.014, 23.645], [2.87, 4.489, 17.806], [8.11, 6.621, 13.421], [1.035, 3.722, 15.771], [8.955, 1.766, 21.672], [7.252, 1.41, 18.743], [0.986, 5.264, 21.872], [5.116, 0.015, 22.167], [3.594, 5.457, 19.599], [3.698, 8.029, 15.202], [4.921, 10.47, 19.987], [2.369, 7.209, 19.426], [3.7, 8.769, 21.684], [9.972, 1.985, 17.805], [10.081, 6.977, 20.056], [5.003, 3.976, 19.792], [7.848, 3.894, 19.254], [6.23, 8.767, 21.871], [5.119, 3.515, 22.164], [1.198, 3.203, 18.138], [10.269, 3.489, 19.993], [6.232, 1.764, 21.878], [0.023, 7.207, 14.924], [10.373, 7.016, 22.153], [3.803, 8.653, 19.589], [9.005, 7.019, 23.622], [6.562, 0.014, 23.689], [7.707, 8.767, 23.256], [8.958, 5.268, 21.669], [6.19, 3.266, 18.317], [1.308, 3.516, 23.691], [9.003, 0.018, 23.633], [3.704, 1.762, 21.684], [2.306, 10.032, 19.606], [0.237, 0.379, 16.757], [0.16, 4.942, 17.99], [7.71, 1.764, 23.26], [10.37, 0.018, 22.157], [3.752, 3.511, 23.64], [5.148, 7.85, 16.498], [9.031, 1.815, 19.575], [6.232, 5.267, 21.87], [6.563, 3.519, 23.685], [1.31, 7.013, 23.686], [4.901, 6.95, 20.061], [9.003, 3.517, 23.626], [10.382, 5.482, 16.043], [3.704, 5.262, 21.684], [7.745, 0.175, 14.292], [0.986, 1.767, 21.875], [6.564, 7.018, 23.684], [6.831, 8.692, 17.703], [9.062, 4.422, 14.967], [1.853, 8.14, 15.294], [6.76, 6.998, 15.784], [6.952, 5.088, 14.743], [4.38, 9.307, 17.716], [0.504, 8.735, 19.24], [6.63, 0.359, 15.971], [8.429, 8.884, 15.027], [9.542, 9.416, 17.537], [1.468, 9.22, 16.653], [3.7, 0.07, 12.088], [5.012, 5.848, 11.879], [9.473, 3.623, 11.813], [4.292, 6.407, 17.559], [9.324, 7.795, 13.501], [2.893, 3.42, 14.282], [8.128, 1.998, 13.172], [2.022, 0.216, 12.947], [10.208, 2.668, 14.062], [1.611, 9.198, 13.777], [8.278, 8.125, 16.734], [1.933, 1.366, 17.656]]}, "structure_after_r2SCAN": {"cell_angstrom": [10.5, 10.5, 29.0], "elements": "O O Si O Si O Si O O O O Si O Si O O Si O O O O O O Si O O O O Si O O O Si Si Si O O Si O O Si O Si O O Si Si O O Si O Si Si O Si Si O O O O O O O O O O O Si O O Si Si O O Hf Hf O O O Hf Hf O O O O Hf Hf O Hf O Hf Hf O O O O O O O Hf Hf O O O O O O O O O Hf Hf O O O Hf Hf O O Hf O Hf O O O O Hf O Hf Hf O Hf Hf O O O O O Hf O Hf O O O O Ti O Tb O Tb O O O O O O O O Ti Tb O Ti Tb O Ti O", "tags": "0000110011101101010100000011000010000101101100111010111101000110010010101112212211121221222121112122111121111221121212222122211122211222121212211111111111111111111111", "positions_angstrom": [[2.664, 7.051, 7.526], [5.564, 3.476, 7.997], [6.219, 0.589, 7.027], [2.446, 10.055, 8.937], [5.297, 4.266, 11.766], [5.972, 0.374, 10.42], [6.163, 3.412, 6.496], [1.375, 8.033, 5.493], [6.156, 10.515, 13.035], [6.731, 6.751, 10.107], [0.079, 7.391, 12.098], [8.824, 4.387, 7.314], [5.339, 8.561, 11.563], [8.012, 3.128, 11.768], [7.292, 1.156, 8.139], [0.841, 5.35, 10.632], [5.41, 6.345, 6.003], [4.101, 7.149, 9.828], [6.736, 7.254, 5.694], [8.981, 9.693, 12.487], [0.376, 8.959, 7.744], [8.032, 5.595, 7.994], [9.531, 3.603, 8.555], [0.558, 3.048, 8.577], [3.46, 4.846, 8.575], [6.916, 9.828, 6.292], [4.735, 3.598, 10.406], [6.949, 4.311, 12.104], [0.179, 8.973, 6.146], [4.008, 6.889, 5.309], [3.392, 2.081, 8.597], [5.607, 4.732, 5.679], [0.643, 3.917, 11.281], [7.649, 8.38, 6.484], [3.836, 6.4, 8.453], [9.908, 4.815, 6.174], [5.872, 1.86, 6.03], [9.802, 10.49, 11.337], [5.21, 6.528, 7.602], [1.398, 7.632, 9.75], [3.338, 5.712, 16.268], [7.77, 8.082, 8.095], [5.344, 7.122, 10.868], [9.345, 6.892, 9.842], [9.162, 8.438, 5.847], [3.307, 0.58, 7.975], [7.955, 6.812, 9.056], [0.311, 1.026, 12.134], [7.417, 2.605, 10.374], [0.934, 4.253, 6.068], [1.453, 3.683, 12.65], [4.21, 3.451, 8.861], [7.29, 1.095, 9.78], [1.944, 6.461, 15.869], [1.156, 9.107, 9.144], [5.252, 10.182, 11.754], [0.987, 2.714, 5.447], [8.69, 0.494, 10.289], [1.383, 4.032, 7.598], [1.86, 5.415, 5.435], [4.829, 0.07, 7.723], [1.058, 2.89, 10.093], [0.32, 9.741, 10.359], [2.594, 0.757, 6.52], [7.766, 3.491, 6.515], [4.75, 3.44, 12.999], [0.278, 0.039, 5.639], [2.464, 6.873, 5.906], [9.685, 0.936, 14.958], [0.528, 1.597, 7.828], [0.267, 6.857, 10.616], [1.073, 1.298, 6.298], [4.816, 1.892, 17.736], [6.455, 4.136, 16.337], [9.378, 5.449, 19.073], [2.57, 8.918, 22.917], [1.1, 8.921, 21.523], [1.972, 1.354, 14.27], [9.071, 8.93, 21.316], [2.572, 1.916, 22.916], [6.067, 0.254, 17.63], [10.225, 0.343, 19.642], [8.97, 6.584, 17.175], [1.424, 0.17, 23.337], [4.07, 5.134, 14.993], [2.571, 5.414, 22.914], [10.488, 3.668, 21.801], [2.532, 3.288, 19.401], [7.825, 5.42, 22.901], [3.869, 7.167, 23.286], [5.234, 7.169, 21.811], [3.364, 1.473, 19.123], [3.868, 0.168, 23.292], [2.995, 4.634, 17.431], [8.064, 6.767, 13.178], [1.088, 3.84, 15.554], [9.071, 1.919, 21.319], [7.356, 1.53, 18.476], [1.103, 5.417, 21.518], [5.232, 0.169, 21.813], [3.687, 5.588, 19.253], [3.721, 8.174, 14.874], [5.037, 10.6, 19.646], [2.467, 7.332, 19.09], [3.817, 8.923, 21.331], [10.079, 2.139, 17.454], [10.206, 7.12, 19.731], [5.133, 4.132, 19.484], [7.992, 3.993, 18.924], [6.346, 8.92, 21.517], [5.235, 3.668, 21.81], [1.296, 3.377, 17.844], [10.398, 3.634, 19.645], [6.349, 1.917, 21.524], [-0.064, 7.419, 14.85], [10.49, 7.169, 21.799], [3.882, 8.777, 19.247], [9.122, 7.172, 23.269], [6.678, 0.167, 23.335], [7.824, 8.92, 22.902], [9.074, 5.421, 21.316], [6.301, 3.37, 18.05], [1.424, 3.669, 23.337], [9.12, 0.172, 23.279], [3.82, 1.916, 21.33], [2.42, 10.188, 19.319], [0.367, 0.515, 16.467], [0.332, 5.157, 17.736], [7.826, 1.918, 22.907], [10.486, 0.172, 21.804], [3.869, 3.664, 23.286], [5.221, 8.055, 16.133], [9.145, 1.986, 19.235], [6.349, 5.42, 21.516], [6.679, 3.672, 23.332], [1.427, 7.166, 23.332], [5.002, 7.092, 19.708], [9.119, 3.67, 23.272], [10.415, 5.628, 15.823], [3.82, 5.415, 21.33], [7.755, 0.316, 14.144], [1.102, 1.92, 21.522], [6.68, 7.171, 23.33], [6.912, 8.839, 17.435], [9.087, 4.574, 14.774], [1.889, 8.255, 15.048], [6.815, 7.076, 15.576], [6.92, 5.19, 14.495], [4.453, 9.451, 17.386], [0.605, 8.89, 18.917], [6.649, 0.561, 15.767], [8.335, 8.998, 14.815], [9.652, 9.526, 17.202], [1.591, 9.328, 16.425], [3.695, 0.169, 11.989], [5.02, 5.88, 11.883], [9.555, 3.701, 11.717], [4.352, 6.624, 17.194], [9.293, 7.913, 13.349], [3.026, 3.354, 14.229], [8.128, 2.127, 13.043], [1.996, 0.31, 12.816], [10.228, 2.802, 13.953], [1.53, 9.265, 13.515], [8.351, 8.226, 16.512], [2.048, 1.53, 17.398]]}, "notes_on_the_results": {"known_limit": "Where our DFT code holds a lanthanide's 4f shell in the core, it uses pslibrary's PAW files with an added f projector. That projector was set by agreement with VASP, so a repeat in VASP isn't wholly independent. "}, "run_times": ["melt and quench of 2 cells with the learned potential PET-MAD, 64 runs (166 atoms): 2,041 to 7,983 s each on 4 vCPUs (AMD EPYC, Intel Xeon).", "r²SCAN relaxation in our DFT code, 128 runs (166 atoms): 125 to 1,268 s each on 16 vCPUs (AMD EPYC, Intel Xeon).", "HSE06 single point in our DFT code, 4 runs (166 atoms): 578 to 921 s each on 16 vCPUs (AMD EPYC, Intel Xeon)."]}